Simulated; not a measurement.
{"formula": "K4Pb3O8", "space_group": "R-3m", "property": "electric field gradients and quadrupole couplings", "method": {"name": "r²SCAN", "program": "dft", "known_error": "In our tests on 74 crystals, 83 quadrupole couplings of various elements lay typically 10% from the measured ones, and within 25% four times in five, though small ones can be far off."}, "notes": ["The gradients are for atoms at rest. Vzz is the tensor's principal value of largest size. A coupling is the size of eQVzz/h, for the isotope's tabulated quadrupole moment Q (Stone, IAEA, INDC(NDS)-0833, 2021). A site's number counts its element's sites in the structure's order.", "Spin–orbit coupling is left out, which can move the gradients at and beside Pb. In our tests it moved some heavy elements' by next to nothing, and Bi's in Bi₂Se₃ by over half.", "We haven't compared a gradient at Pb with measurement, so the known error doesn't cover it."], "values": {"sites": {"K1": {"Vzz_1e21_V_per_m2": -6.18, "asymmetry": 0.0, "Vzz_axis": "along c", "isotope": "39K", "quadrupole_coupling_size_MHz": 9.02, "highest_NQR_line_MHz": 4.51}, "K2": {"Vzz_1e21_V_per_m2": 5.15, "asymmetry": 0.0, "Vzz_axis": "along c", "isotope": "39K", "quadrupole_coupling_size_MHz": 7.51, "highest_NQR_line_MHz": 3.76}, "K3": {"Vzz_1e21_V_per_m2": -4.01, "asymmetry": 0.0, "Vzz_axis": "along c (towards a neighbouring O)", "isotope": "39K", "quadrupole_coupling_size_MHz": 5.85, "highest_NQR_line_MHz": 2.93}, "Pb": {"Vzz_1e21_V_per_m2": 27.0, "asymmetry": 0.38}, "O1": {"Vzz_1e21_V_per_m2": -6.33, "asymmetry": 0.0, "isotope": "17O", "quadrupole_coupling_size_MHz": 3.92, "highest_NQR_line_MHz": 1.18}, "O2": {"Vzz_1e21_V_per_m2": -12.1, "asymmetry": 0.63, "isotope": "17O", "quadrupole_coupling_size_MHz": 7.47, "highest_NQR_line_MHz": 2.1}}}, "structure": {"cell": {"a": 6.838, "c": 19.762}, "sites": [["K", "3a", 0, 0, 0], ["K", "3b", 0, 0, 0.5], ["K", "6c", 0, 0, 0.3549], ["Pb", "9d", 0.5, 0, 0.5], ["O", "6c", 0, 0, 0.2262], ["O", "18h", 0.1468, 0.8532, 0.107]], "relaxed_in": "r²SCAN", "starting_structure": "a calculated one from the Alexandria database"}, "ground_state": {"method": "r²SCAN", "program": "dft", "energy_above_hull_meV_per_atom": 77, "magnetic_order": "none"}, "notes_on_the_results": {"notes": ["The remaining notes are on the crystal's structure and ground state.", "At its size, the gap in r²SCAN is typically 20 to 40% too narrow, by our tests, and can be under half the real one."]}, "run_times": {"this_property": ["r²SCAN single point with electric field gradients (15 atoms, 196 k-points): 22 s on 4 vCPUs (Intel Xeon)."]}}